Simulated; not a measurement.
{"formula": "CuHg2AlSe4", "space_group": "I-4", "property": "infrared spectrum", "method": {"name": "r²SCAN+rVV10, from the harmonic vibrations at Γ and the Born charges, with the response to a field in r²SCAN", "program": "dft", "known_error": "In our tests of r²SCAN on 200 measured infrared and Raman lines of 41 crystals, half of the frequencies were within 1.6% and nine in ten within 7%, soft ones worst, but no intensity was compared with a measurement."}, "notes": ["By symmetry, the optical modes are 3A, seen in Raman spectra alone; and 6B + 6E, seen in both Raman and infrared spectra.", "The lines are at their harmonic, transverse frequencies. Stability away from Γ wasn't calculated. Only some are described one by one, mostly the strongest. Intensities are areas, averaged over directions and for a mole of the formula as it's written. A relative one has the largest as 100. Brackets give the direction of the field that is absorbed. Only the main shares of the kinetic energy are given. A line with no motion named may still stretch bonds.", "The remaining notes are on the crystal's structure and ground state.", "The ground state's two gaps alone don't show whether spin–orbit coupling has inverted the bands.", "r²SCAN+rVV10 puts Cu's and Ag's filled d levels too high, so such a compound's gap is typically 0.6 to 1.1 eV too narrow, and can close."], "caution": "Some of these results are doubtful; see the notes after them.", "structure": {"cell": {"a": 5.885, "c": 11.475}, "sites": [["Cu", "2a", 0, 0, 0], ["Hg", "2b", 0, 0, 0.5], ["Hg", "2c", 0, 0.5, 0.25], ["Al", "2d", 0, 0.5, 0.75], ["Se", "8g", 0.21, 0.2506, 0.8758]], "relaxed_in": "r²SCAN+rVV10", "starting_structure": "a calculated one from the Alexandria database"}, "values": {"infrared_active_lines": 12, "strongest_line_cm-1": null}, "ground_state": {"method": "r²SCAN+rVV10", "program": "dft", "energy_above_hull_meV_per_atom": 7, "magnetic_order": "none"}, "notes_on_the_results": {"notes": ["In r²SCAN+rVV10 the least direct gap is only 0.15 eV, which is too small for us to rely on the response to a field. The response to a field didn't converge with the k-points. The DFT code puts the error of ε∞ at 11. So the spectrum's numbers are only as calculated, and none but the number of lines counts as a value.", "Of the other modes, the infrared spectrum allows those at 45 and 200 cm⁻¹, and forbids those at 165, 170 and 202 cm⁻¹.", "The Born charges, as means over directions and each element's atoms, are 1.11 for Cu, 2.83 for Hg, 2.42 for Al and −2.30 for Se.", "The highest longitudinal wave lies at 367 cm⁻¹.", "Spin–orbit coupling may invert the bands, and these values, which leave it out, could then be far off."]}, "run_times": {"this_property": ["r²SCAN+rVV10 finite-difference Γ-point phonons with their ground state (8 atoms, 200 k-points): 5.5 min on 16 vCPUs (AMD EPYC).", "r²SCAN DFPT permittivity and Born charges with their ground state (8 atoms, 200 k-points, 800-point k-mesh for the field's response in a reduced basis): 6.7 min on 16 vCPUs (AMD EPYC).", "r²SCAN DFPT permittivity and Born charges with their ground state (8 atoms, 800 k-points, 2,560-point k-mesh for the field's response in a reduced basis): 9.2 min on 32 vCPUs (AMD EPYC).", "Together these used 8.2 vCPU-hours."]}}